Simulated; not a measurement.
{"formula": "Be3Mn4Si3O12Se", "space_group": "P-43n", "property": "phonon spectrum", "method": {"name": "harmonic phonons by finite displacements in r²SCAN+U", "program": "The DFT code for the forces and phonopy 4.13 for the interpolation, with our own scripts for the force constants and sums", "known_error": "In our tests of r²SCAN on magnetic insulators, mostly with a U, the highest optical frequency at Γ, without any longitudinal shift, was typically 1% from the measured one and at worst 35% (17 crystals), and the entropy, which lacks the spins' part, up to 22% too low (4)."}, "notes": ["The force constants are from frozen waves at 6 distinct wavevectors, on a superlattice that is at least 16 Å across.", "Its magnetic state has less symmetry than its space group, as has any distortion that comes with it, which can split modes, and where it makes two kinds of one named point, the softer is listed.", "The LO–TO splitting is from Born charges and ε∞ found by perturbation theory with PBEsol+U, on the crystal as relaxed in PBEsol+U, with a U of 3.9 eV on Mn, so the longitudinal modes and the highest frequency are less sure than the rest.", "The sums over the modes are given whether or not the crystal survives to each temperature, and leave out anharmonicity, thermal expansion and the spins' part.", "An instability between the calculated wavevectors could be missed, as could a weak one to a uniform strain.", "The Debye temperature is that of a Debye spectrum with the same mean frequency, and can lie far from the usual one, which rests on the sound waves.", "The dispersion's lines are in the reciprocal axes of the conventional cell, and run from Γ up to the wave that doubles the primitive cell. A point with * is interpolated, which is least sure for the lowest branches, and can make a real mode imaginary. At ζ = 0 the longitudinal modes have their shift for that direction. The moments make some equivalent directions unlike. Each line is only one of those, and its indices don't say which. Only the lowest and the highest modes are listed, and … stands for the rest.", "The remaining notes are on the crystal's structure and ground state.", "In our tests on oxides, the gap in r²SCAN with a U missed measured ones by 0.5 eV on average, and was about as often too wide as too narrow.", "r²SCAN+U can choose the wrong magnetic order, or give one to a crystal that really has none."], "values": {"has_imaginary_modes": false, "highest_frequency_cm-1": 1023, "optical_frequencies_at_gamma_cm-1": [76, 76, 77, 109, 109, 110, 114, 114, 114, 126, 126, 126, 139, 139, 139, 151, 151, 151, 158, 158, 158, 159, 160, 179, 179, 186, 204, 204, 206, 206, 206, 209, 211, 211, 212, 212, 216, 216, 217, 243, 243, 243, 249, 249, 250, 273, 273, 273, 306, 308, 308, 333, 333, 333, 339, 339, 339, 359, 359, 359, 365, 365, 365, 385, 420, 420, 420, 442, 442, 450, 450, 450, 511, 511, 511, 511, 511, 511, 525, 525, 525, 532, 532, 559, 559, 559, 570, 599, 599, 603, 603, 604, 613, 676, 676, 713, 713, 713, 728, 728, 728, 746, 749, 749, 749, 766, 766, 766, 776, 776, 776, 901, 912, 912, 912, 916, 923, 923, 923, 924, 924, 924, 939, 939, 946, 946, 946, 959, 959, 959, 982, 982, 1018, 1018, 1018], "frequencies_at_zone_boundary_cm-1": {"M": [64, 66, 76, 76, 84, 85, 85, 87, 110, 110, 115, 127, 128, 131, 131, 142, 144, 144, 148, 151, 151, 153, 172, 173, 176, 176, 179, 179, 180, 181, 181, 186, 193, 198, 203, 203, 209, 211, 214, 214, 221, 221, 222, 223, 236, 257, 257, 266, 287, 287, 288, 294, 294, 313, 320, 320, 326, 326, 343, 343, 367, 377, 380, 381, 381, 388, 392, 408, 410, 410, 427, 433, 437, 458, 469, 469, 490, 501, 501, 520, 520, 530, 531, 543, 543, 550, 575, 581, 581, 582, 585, 588, 588, 589, 599, 625, 674, 700, 709, 709, 719, 726, 726, 730, 734, 736, 737, 749, 754, 754, 783, 783, 798, 798, 905, 906, 914, 914, 914, 922, 925, 925, 926, 931, 941, 941, 945, 947, 947, 950, 962, 962, 973, 996, 998, 1013, 1023, 1023], "X": [67, 67, 69, 69, 89, 89, 101, 101, 109, 109, 124, 124, 125, 125, 129, 129, 134, 134, 148, 148, 158, 158, 159, 159, 165, 165, 173, 173, 177, 177, 202, 202, 204, 204, 212, 212, 212, 212, 214, 214, 219, 219, 235, 235, 243, 243, 268, 268, 270, 270, 294, 294, 302, 302, 328, 328, 328, 328, 339, 339, 369, 369, 373, 373, 385, 385, 396, 396, 405, 405, 438, 438, 460, 460, 473, 473, 497, 497, 511, 511, 524, 524, 542, 542, 543, 543, 550, 550, 574, 574, 590, 590, 603, 603, 618, 618, 688, 688, 709, 709, 722, 722, 727, 727, 732, 732, 751, 751, 775, 775, 780, 780, 781, 781, 911, 911, 914, 914, 916, 916, 922, 922, 930, 930, 936, 936, 943, 943, 951, 951, 962, 962, 983, 983, 1015, 1015, 1019, 1019], "R": [82, 82, 82, 82, 83, 83, 88, 88, 89, 89, 118, 118, 118, 118, 118, 118, 169, 169, 169, 169, 170, 170, 174, 174, 174, 174, 175, 175, 178, 178, 179, 179, 190, 190, 207, 207, 207, 207, 209, 209, 224, 224, 236, 236, 236, 236, 236, 236, 296, 296, 296, 296, 296, 296, 314, 314, 314, 314, 367, 367, 375, 375, 375, 375, 375, 375, 422, 422, 422, 422, 422, 422, 466, 466, 467, 467, 467, 467, 478, 478, 538, 538, 538, 538, 575, 575, 575, 575, 576, 576, 592, 592, 592, 592, 592, 592, 705, 705, 705, 705, 705, 705, 741, 741, 741, 741, 741, 741, 756, 756, 756, 756, 812, 812, 912, 912, 912, 912, 912, 912, 937, 937, 937, 937, 937, 937, 937, 937, 938, 938, 981, 981, 1000, 1000, 1000, 1000, 1000, 1000]}, "dispersion_cm-1": {"(ζ, 0, 0)": {"ζ = 0": [0, 0, 0, 76, 76, 77, 109, 109, 111, 114, 114, 114, 126, 126, 126, 139, 139, 145, 151, 151, 157, 158, 158, 159, 159, "…", 959, 959, 959, 982, 982, 1011, 1018, 1018, 1018], "ζ = 1/4*": [39, 39, 69, 76, 76, 79, 105, 105, 105, 115, 115, 118, 122, 122, 128, 138, 140, 140, 149, 149, 149, 160, 161, "…", 982, 982, 1014, 1016, 1016, 1019], "ζ = 1/2": [67, 67, 69, 69, 89, 89, 101, 101, 109, 109, 124, 124, 125, 125, 129, 129, 134, 134, 148, 148, 158, 158, 159, 159, 165, 165, 173, 173, 177, 177, "…", 951, 951, 962, 962, 983, 983, 1015, 1015, 1019, 1019]}, "(ζ, ζ, 0)": {"ζ = 0": [0, 0, 0, 76, 76, 77, 109, 109, 111, 114, 114, 114, 126, 126, 126, 139, 139, 145, 151, 151, "…", 959, 959, 959, 982, 982, 1011, 1018, 1018, 1018], "ζ = 1/4*": [47, 52, 69, 79, 86, 88, 101, 102, 107, 109, 111, 121, 123, 125, 132, "…", 989, 1008, 1015, 1017, 1022], "ζ = 1/2": [65, 67, 77, 77, 84, 84, 85, 87, 108, 108, 115, 127, 128, 132, 132, 142, 144, 144, "…", 996, 998, 1013, 1023, 1023]}, "(ζ, ζ, ζ)": {"ζ = 0": [0, 0, 0, 76, 76, 77, 109, 109, 111, 114, 114, 114, 126, 126, 126, 139, 139, 145, 151, 151, "…", 959, 959, 959, 982, 982, 1011, 1018, 1018, 1018], "ζ = 1/4*": [58, 58, 72, 72, 88, 92, 98, 98, 103, 103, 122, 122, 123, 125, 129, "…", 965, 988, 988, 1009, 1011, 1011, 1021], "ζ = 1/2": [82, 82, 82, 82, 83, 83, 88, 88, 89, 89, 118, 118, 118, 118, 118, 118, 169, 169, 169, 169, 170, 170, 174, 174, 174, 174, 175, 175, 178, 178, 179, 179, 190, 190, 207, 207, 207, 207, "…", 938, 938, 981, 981, 999, 999, 1000, 1000, 1000, 1000]}}, "density_of_states": {"bin_width_cm-1": 100, "percent_of_modes": [6, 18, 15, 11, 8, 11, 3, 11, 0, 15, 3]}, "mean_frequency_cm-1": 474, "mean_frequency_by_element_cm-1": {"Be": 669, "Mn": 189, "Si": 595, "O": 517, "Se": 143}, "debye_temperature_of_the_mean_frequency_K": 909, "widest_gap_cm-1": 89, "branch_groups": [{"branches": 96, "range_cm-1": [0, 625], "kinetic_energy_percent": {"O": 53, "Mn": 25, "Si": 11}}, {"branches": 18, "range_cm-1": [674, 812], "kinetic_energy_percent": {"Be": 67, "O": 27}}, {"branches": 24, "range_cm-1": [901, 1023], "kinetic_energy_percent": {"O": 66, "Si": 28}}], "zero_point_energy_meV_per_atom": 88.1, "vibrational_free_energy_meV_per_atom": {"50 K": 88, "100 K": 87, "200 K": 79, "298 K": 66, "600 K": -7, "1000 K": -156}, "vibrational_entropy_J_per_K_mol_atoms": {"50 K": 1.0, "100 K": 3.9, "200 K": 10.3, "298 K": 16.1, "600 K": 29.6, "1000 K": 41.3}, "isochoric_heat_capacity_J_per_K_mol_atoms": {"50 K": 2.3, "100 K": 6.5, "200 K": 12.4, "298 K": 16.3, "600 K": 21.8, "1000 K": 23.7}, "isochoric_specific_heat_at_298_K_J_per_g_K": 0.624, "mean_on_site_force_constant_N_per_m": {"Be": 255, "Mn": 150, "Si": 753, "O": 327, "Se": 115}, "rms_displacement_along_one_axis_at_298_K_Å": {"Be": 0.078, "Mn": 0.088, "Si": 0.067, "O": 0.086, "Se": 0.094}, "rms_displacement_along_one_axis_at_0_K_Å": {"Be": 0.058, "Mn": 0.045, "Si": 0.041, "O": 0.056, "Se": 0.043}}, "structure": {"cell": {"a": 8.351}, "sites": [["Be", "6c", 0.25, 0.5, 0], ["Mn", "8e", 0.1774, 0.1774, 0.1774], ["Si", "6d", 0.25, 0, 0.5], ["O", "24i", 0.0793, 0.3578, 0.6425], ["Se", "2a", 0, 0, 0]], "relaxed_in": "r²SCAN+U (U = 1.7 eV on Mn)", "starting_structure": "a calculated one from the Materials Project"}, "ground_state": {"method": "r²SCAN+U", "program": "dft", "energy_above_hull_meV_per_atom": 0, "magnetic_order": "antiferromagnetic"}, "notes_on_the_results": {"notes": ["The optical frequencies at Γ are without the shift of the longitudinal modes, which takes none above the highest.", "The zone's boundary is listed only where a wave doubles the cell. The softest mode there has 40% of its kinetic energy on Se, 39% on Mn and 15% on O. Se moves furthest.", "The forces are those of its calculated antiferromagnetic order at 0 K."]}, "run_times": {"this_property": ["r²SCAN+U single point, 164 runs (spin-polarised): from 15 s (46 atoms, 16 k-points) to 73 s (92 atoms, 8 k-points) on 16 vCPUs (AMD EPYC), summing to 2.2 h.", "PBEsol+U single point, 2 runs (46 atoms, spin-polarised): 19 s (3×3×3 k-mesh) and 44 s (5×5×5 k-mesh) on 16 vCPUs (AMD EPYC).", "PBEsol+U relaxation (46 atoms, 3×3×3 k-mesh, spin-polarised, 5 steps): 33 s on 16 vCPUs (AMD EPYC).", "PBEsol+U single point with band energies, 2 runs (46 atoms, 5×5×5 k-mesh, spin-polarised): 78 s (bands at 31 k-points) and 99 s (bands at 71 k-points) on 16 vCPUs (AMD EPYC).", "PBEsol+U DFPT permittivity and Born charges with their ground state (46 atoms, 3×3×3 k-mesh, further k-points of its own for the field's response, spin-polarised): 2.1 min on 16 vCPUs (AMD EPYC).", "phonopy, phonon spectrum and thermal properties from given force constants (46 atoms): 7 s on 4 vCPUs (AMD EPYC).", "phonopy, phonon density of states from given force constants (46 atoms): 3 s on 4 vCPUs (AMD EPYC).", "phonopy, phonon dispersion from given force constants (46 atoms): 2 s on 4 vCPUs (AMD EPYC).", "Together these used 38 vCPU-hours."]}}